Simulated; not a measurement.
{"material": "amorphous Ho₂O₃ on monolayer MoS₂", "family": "amorphous insulators on monolayer channels", "design": {"channel": "MoS2", "host": "Ho", "guest": null, "share": 0.3, "nitrogen": 0}, "what": "one periodic stack of partly crystallised Ho₂O₃ and monolayer MoS₂, with two interfaces", "formula": "Ho42Mo12H8O67S24", "method": "A stack is periodic, with one perfect trigonal prismatic sheet of 12 formula units between the two faces of a film of the insulator. The film was melted and quenched alone by the learned potential PET-MAD, with every mass set to 25 u, and four hydrogens on each face, which extra anions balance (two H₂O in an oxide). Restraints kept it within 21 Å, the anions apart, and each hydrogen on an anion near its face. That potential, with D3's dispersion, laid the sheet on the film and set the stack's height. Then r²SCAN+rVV10 relaxed its atoms for up to about eight steps at Γ, and r²SCAN at one other k-point lined up the sheet and the film's middle by the potentials at their atoms. The insulator's edges are medians over 6 cells of the glass alone, which PET-MAD quenched and r²SCAN relaxed. They are from PBE0 with 1/ε∞ of exact exchange, in one snapshot of PET-MAD's zero-point and 300 K vibrations. The sheet is cut from the 2H crystal, as r²SCAN+rVV10 relaxes that. Its edges are the free sheet's in HSE06, each moved as spin–orbit coupling moves r²SCAN's. The code is our DFT code, but for the crystal, the spin–orbit shifts and the glass's ε∞, which are VASP's.", "check_against_measurements": {"summary": "This method failed its check, against 20 barriers for holes by photoemission on MoS₂ and WS₂ of one or more layers. A change of insulator was 1.31 eV off (root mean square), where 0.5 was allowed and predicting no change gives 1.28. The values were 1.0 eV off, and the worst, one each of TiO₂ and ZnO, 2.5 eV. Three changes of channel on silica were 0.95 eV off, against 0.57. Six conduction edges by internal photoemission were from 0.4 eV too low to 1.4 eV too high. These figures are from before hydrogen was tethered to the anions in the melt. The channel's gap, which the barrier for electrons subtracts, is unchecked, as are the density, the permittivity and the bonds.", "properties": {}}, "known_limit": "Where our DFT code holds a lanthanide's 4f shell in the core, it uses pslibrary's PAW files with an added f projector. That projector was set by agreement with VASP, so a repeat in VASP isn't wholly independent.", "caveats": ["The barriers rest on the dipoles of the film's faces, which the potential and the assumed amount of hydrogen set, and the standard errors leave that out. The potential feels no long-range field, and nothing keeps a film unpolarised. So a stack's barriers are for the film's middle, between faces whose own can differ by 2 eV. An insulator that is grown on a sheet may meet it quite differently, and its screening of the sheet's gap isn't included.", "A stack has a gap if r²SCAN gives it over 0.3 eV at its one k-point. The others are averaged in, and the mean is unsound if they are the majority.", "The learned potential treated Ho as Y. DFT has Ho with its 4f shell in the core, so the edges leave out any 4f levels.", "By our own rule, a cell is partly crystallised if its cations' strongest Bragg peak is over half a perfect crystal's. Glassy ones have 0.15 to 0.4 of it, and some lie between.", "The hybrid's gaps of these glasses can miss those of real films by about 2 eV either way. Silica's is 9.9 eV against a measured 8.9 (Afanas'ev and Stesmans, 2000).", "The quick quench leaves defects in some films, such as molecules of water, or silicon with under four anions."], "this_stack": {"electron_barrier_ev": 3.242, "hole_barrier_ev": -0.087, "r2scan_gap_at_one_k_point_ev": 0.831}, "mean_of_all_stacks": {"electron_barrier_ev": 3.129, "hole_barrier_ev": 0.026, "percent_with_a_gap": 100.0}, "partly_crystallised": true, "strongest_bragg_peak_of_the_cations": 0.514, "closest_pair_across_without_hydrogen": {"atoms": "S–O", "angstrom": 2.73}, "hydrogens_on_no_anion": 0, "oxygens_with_two_or_more_hydrogens": 0, "quench_ps": 13.8, "structure_from_learned_potential": {"lattice_angstrom": [[11.0, 0.0, 0.0], [-5.5, 9.526, 0.0], [0.0, 0.0, 24.454]], "sites_fractional": [["Mo", 0.1806, 0.6757, 0.0564], ["S", 0.8488, 0.3458, 0.9919], ["S", 0.847, 0.3419, 0.1192], ["Mo", 0.3476, 0.0114, 0.0559], ["S", 0.0157, 0.6773, 0.9932], ["S", 0.0143, 0.6771, 0.1201], ["Mo", 0.1808, 0.1764, 0.0555], ["S", 0.8487, 0.8415, 0.9913], ["S", 0.8486, 0.8457, 0.1189], ["Mo", 0.3474, 0.5103, 0.056], ["S", 0.0163, 0.1785, 0.9912], ["S", 0.0135, 0.176, 0.1183], ["Mo", 0.516, 0.8444, 0.0549], ["S", 0.1814, 0.5108, 0.9924], ["S", 0.1802, 0.5095, 0.1198], ["Mo", 0.512, 0.341, 0.0567], ["S", 0.1816, 0.0098, 0.9921], ["S", 0.1818, 0.0113, 0.1196], ["Mo", 0.6812, 0.677, 0.0562], ["S", 0.3477, 0.3436, 0.9925], ["S", 0.3461, 0.3434, 0.1191], ["Mo", 0.8499, 0.0106, 0.0535], ["S", 0.5153, 0.6774, 0.9925], ["S", 0.5151, 0.6789, 0.1195], ["Mo", 0.681, 0.1777, 0.0544], ["S", 0.3468, 0.8432, 0.9923], ["S", 0.3495, 0.8445, 0.1192], ["Mo", 0.8476, 0.5098, 0.0564], ["S", 0.5121, 0.1769, 0.992], ["S", 0.5148, 0.1756, 0.1195], ["Mo", 0.0156, 0.8442, 0.056], ["S", 0.6769, 0.5067, 0.9945], ["S", 0.68, 0.5095, 0.1196], ["Mo", 0.0145, 0.3433, 0.0555], ["S", 0.6809, 0.0107, 0.99], ["S", 0.6855, 0.0121, 0.1156], ["O", 0.4579, 0.2548, 0.3537], ["Ho", 0.6612, 0.381, 0.5349], ["Ho", 0.7846, 0.9779, 0.4771], ["Ho", 0.3005, 0.0264, 0.7888], ["Ho", 0.0398, 0.4364, 0.8245], ["Ho", 0.5439, 0.747, 0.37], ["O", 0.4702, 0.4026, 0.5246], ["O", 0.7245, 0.9037, 0.3162], ["O", 0.2885, 0.1121, 0.6005], ["Ho", 0.9107, 0.106, 0.3478], ["O", 0.6675, 0.6309, 0.3514], ["O", 0.5488, 0.8872, 0.7137], ["O", 0.8366, 0.05, 0.7681], ["Ho", 0.0575, 0.1089, 0.8058], ["Ho", 0.446, 0.3275, 0.437], ["O", 0.2397, 0.6923, 0.6471], ["O", 0.7431, 0.1972, 0.3596], ["O", 0.9373, 0.4858, 0.537], ["O", 0.2685, 0.9472, 0.382], ["Ho", 0.58, 0.4365, 0.2918], ["Ho", 0.3402, 0.4422, 0.7797], ["O", 0.7475, 0.7906, 0.6692], ["Ho", 0.5139, 0.0767, 0.3851], ["O", 0.7878, 0.098, 0.6382], ["O", 0.1202, 0.3458, 0.5356], ["O", 0.7417, 0.5738, 0.583], ["O", 0.4205, 0.526, 0.4247], ["Ho", 0.4996, 0.6284, 0.5158], ["O", 0.7103, 0.3766, 0.2584], ["O", 0.1355, 0.8058, 0.7571], ["Ho", 0.8914, 0.7913, 0.5532], ["Ho", 0.8533, 0.3372, 0.4305], ["O", 0.2953, 0.6206, 0.7856], ["O", 0.0007, 0.7809, 0.4789], ["O", 0.2914, 0.6102, 0.5066], ["O", 0.1484, 0.2509, 0.6324], ["O", 0.1272, 0.9717, 0.8441], ["Ho", 0.9663, 0.8133, 0.7073], ["Ho", 0.6127, 0.8766, 0.6249], ["O", 0.3558, 0.0162, 0.6996], ["O", 0.0939, 0.3203, 0.763], ["O", 0.4989, 0.9945, 0.603], ["Ho", 0.4011, 0.8596, 0.2513], ["O", 0.9068, 0.515, 0.7985], ["O", 0.5085, 0.1672, 0.4661], ["O", 0.5412, 0.3316, 0.683], ["O", 0.3727, 0.281, 0.2502], ["O", 0.8203, 0.6249, 0.8907], ["O", 0.0262, 0.7805, 0.6204], ["O", 0.3677, 0.4533, 0.6901], ["Ho", 0.8525, 0.8051, 0.306], ["Ho", 0.2983, 0.2101, 0.6804], ["Ho", 0.2669, 0.9076, 0.6119], ["O", 0.7641, 0.1744, 0.4976], ["O", 0.0795, 0.547, 0.4182], ["Ho", 0.919, 0.5339, 0.6283], ["O", 0.0708, 0.0364, 0.327], ["O", 0.7206, 0.4433, 0.4466], ["O", 0.9711, 0.7418, 0.3609], ["O", 0.9879, 0.2449, 0.4175], ["O", 0.0095, 0.3979, 0.6464], ["Ho", 0.8053, 0.6615, 0.4248], ["O", 0.8375, 0.2352, 0.8612], ["Ho", 0.0955, 0.9738, 0.4196], ["Ho", 0.3694, 0.7369, 0.8611], ["Ho", 0.5923, 0.1573, 0.669], ["Ho", 0.7037, 0.4356, 0.7604], ["O", 0.5619, 0.9163, 0.426], ["Ho", 0.0166, 0.7337, 0.8374], ["Ho", 0.6667, 0.0668, 0.8099], ["O", 0.1472, 0.3084, 0.863], ["O", 0.4268, 0.5539, 0.8733], ["Ho", 0.178, 0.1824, 0.5481], ["Ho", 0.9741, 0.1915, 0.6919], ["O", 0.2202, 0.1941, 0.4544], ["Ho", 0.2825, 0.0776, 0.2998], ["O", 0.9295, 0.219, 0.2689], ["Ho", 0.2423, 0.492, 0.6233], ["O", 0.4841, 0.6344, 0.6052], ["O", 0.4819, 0.0551, 0.2926], ["O", 0.8128, 0.5764, 0.6951], ["O", 0.7312, 0.3123, 0.6061], ["O", 0.6131, 0.8332, 0.8381], ["Ho", 0.7112, 0.1926, 0.2689], ["Ho", 0.5008, 0.9865, 0.5125], ["O", 0.8544, 0.7861, 0.793], ["O", 0.6115, 0.872, 0.5358], ["Ho", 0.6632, 0.6701, 0.858], ["Ho", 0.1917, 0.4194, 0.451], ["Ho", 0.3185, 0.7813, 0.726], ["Ho", 0.5996, 0.5491, 0.6537], ["O", 0.5851, 0.5572, 0.7814], ["O", 0.4268, 0.9392, 0.8219], ["O", 0.2054, 0.851, 0.2708], ["O", 0.2771, 0.8726, 0.5252], ["O", 0.3678, 0.7334, 0.3225], ["O", 0.7257, 0.6487, 0.243], ["O", 0.7219, 0.7363, 0.4883], ["Ho", 0.8982, 0.262, 0.5714], ["Ho", 0.6947, 0.8272, 0.7515], ["O", 0.6639, 0.2171, 0.7555], ["Ho", 0.1241, 0.6628, 0.4986], ["O", 0.0685, 0.0459, 0.7176], ["O", 0.1438, 0.6413, 0.8719], ["O", 0.3032, 0.2253, 0.7781], ["O", 0.6215, 0.9831, 0.2213], ["O", 0.8761, 0.9243, 0.4074], ["Ho", 0.163, 0.7345, 0.3503], ["O", 0.9541, 0.0132, 0.536], ["H", 0.7597, 0.6247, 0.2109], ["H", 0.3518, 0.2902, 0.2128], ["H", 0.9939, 0.2395, 0.2393], ["H", 0.683, 0.9461, 0.2288], ["H", 0.3755, 0.4818, 0.9], ["H", 0.8178, 0.5568, 0.9158], ["H", 0.1624, 0.2967, 0.9008], ["H", 0.8459, 0.2232, 0.8997]]}, "structure_after_r2scan": {"lattice_angstrom": [[11.0, 0.0, 0.0], [-5.5, 9.526, 0.0], [0.0, 0.0, 24.454]], "sites_fractional": [["Mo", 0.2183, 0.6659, 0.0579], ["S", 0.8863, 0.3337, 0.9948], ["S", 0.8865, 0.3322, 0.1226], ["Mo", 0.3865, 1.0, 0.0583], ["S", 0.0513, 0.6657, 0.9943], ["S", 0.0533, 0.667, 0.1226], ["Mo", 0.2202, 0.1667, 0.0576], ["S", 0.8865, 0.8324, 0.9942], ["S", 0.8874, 0.8344, 0.1222], ["Mo", 0.3869, 0.501, 0.0577], ["S", 0.054, 0.1673, 0.9937], ["S", 0.0532, 0.1662, 0.1216], ["Mo", 0.5545, 0.8337, 0.058], ["S", 0.2193, 0.5003, 0.9938], ["S", 0.2199, 0.5002, 0.1217], ["Mo", 0.5526, 0.332, 0.0591], ["S", 0.2201, 0.9996, 0.994], ["S", 0.2199, 0.0007, 0.122], ["Mo", 0.7205, 0.6668, 0.0588], ["S", 0.3878, 0.3338, 0.994], ["S", 0.3855, 0.334, 0.1215], ["Mo", 0.8873, 0.9999, 0.0572], ["S", 0.5558, 0.6677, 0.9943], ["S", 0.5533, 0.6672, 0.1222], ["Mo", 0.7197, 0.1657, 0.0584], ["S", 0.3861, 0.8327, 0.9939], ["S", 0.3861, 0.8323, 0.122], ["Mo", 0.8864, 0.4998, 0.0591], ["S", 0.5532, 0.1666, 0.9946], ["S", 0.5531, 0.1653, 0.1228], ["Mo", 0.0533, 0.8331, 0.0582], ["S", 0.7182, 0.4976, 0.9962], ["S", 0.7195, 0.4996, 0.1229], ["Mo", 0.0534, 0.3334, 0.058], ["S", 0.72, 0.0004, 0.9934], ["S", 0.7227, 0.9993, 0.1209], ["O", 0.4491, 0.2604, 0.3569], ["Ho", 0.6454, 0.3786, 0.5327], ["Ho", 0.7681, 0.9743, 0.4777], ["Ho", 0.2844, 0.0272, 0.7846], ["Ho", 0.031, 0.4442, 0.8213], ["Ho", 0.5326, 0.7535, 0.3729], ["O", 0.4603, 0.4095, 0.5247], ["O", 0.7047, 0.906, 0.3155], ["O", 0.2672, 0.1064, 0.5987], ["Ho", 0.8995, 0.1094, 0.3491], ["O", 0.6546, 0.6361, 0.3543], ["O", 0.544, 0.9007, 0.7126], ["O", 0.8355, 0.0687, 0.766], ["Ho", 0.0542, 0.1229, 0.8011], ["Ho", 0.4278, 0.3293, 0.4394], ["O", 0.2445, 0.7019, 0.6449], ["O", 0.7308, 0.2032, 0.3633], ["O", 0.9163, 0.4778, 0.5324], ["O", 0.2563, 0.9561, 0.3844], ["Ho", 0.567, 0.4403, 0.2975], ["Ho", 0.3297, 0.4477, 0.7719], ["O", 0.7397, 0.7923, 0.6657], ["Ho", 0.5047, 0.0856, 0.3894], ["O", 0.78, 0.0973, 0.6363], ["O", 0.0866, 0.3278, 0.5309], ["O", 0.7283, 0.5714, 0.5812], ["O", 0.4062, 0.5319, 0.4279], ["Ho", 0.4878, 0.6293, 0.5165], ["O", 0.6954, 0.3811, 0.261], ["O", 0.123, 0.808, 0.7541], ["Ho", 0.8759, 0.7885, 0.553], ["Ho", 0.8458, 0.342, 0.434], ["O", 0.2829, 0.6248, 0.781], ["O", 0.9868, 0.7796, 0.48], ["O", 0.2674, 0.5928, 0.5195], ["O", 0.14, 0.2582, 0.6292], ["O", 0.1106, 0.9746, 0.8389], ["Ho", 0.9545, 0.8124, 0.7028], ["Ho", 0.5985, 0.8771, 0.6236], ["O", 0.3428, 0.0173, 0.697], ["O", 0.0879, 0.33, 0.76], ["O", 0.4868, 0.9959, 0.6022], ["Ho", 0.3965, 0.8701, 0.2578], ["O", 0.8885, 0.5165, 0.8005], ["O", 0.4968, 0.1759, 0.4699], ["O", 0.528, 0.3312, 0.6801], ["O", 0.3612, 0.2884, 0.2562], ["O", 0.8145, 0.6506, 0.893], ["O", 0.0144, 0.7731, 0.617], ["O", 0.3577, 0.4551, 0.6858], ["Ho", 0.8363, 0.8082, 0.31], ["Ho", 0.287, 0.2131, 0.6765], ["Ho", 0.2545, 0.9074, 0.6096], ["O", 0.7508, 0.1712, 0.4953], ["O", 0.0805, 0.5609, 0.4218], ["Ho", 0.8979, 0.5293, 0.6241], ["O", 0.0573, 0.0393, 0.3289], ["O", 0.7092, 0.4449, 0.4458], ["O", 0.9608, 0.7493, 0.3634], ["O", 0.9842, 0.2602, 0.4129], ["O", 0.0001, 0.4038, 0.6416], ["Ho", 0.7921, 0.6606, 0.4262], ["O", 0.8259, 0.2431, 0.8576], ["Ho", 0.0774, 0.9726, 0.4216], ["Ho", 0.3601, 0.7414, 0.8539], ["Ho", 0.5776, 0.1577, 0.6671], ["Ho", 0.6918, 0.4349, 0.7561], ["O", 0.5486, 0.9207, 0.4271], ["Ho", 0.0025, 0.7376, 0.8329], ["Ho", 0.6559, 0.073, 0.8057], ["O", 0.1401, 0.3202, 0.8619], ["O", 0.4197, 0.5708, 0.8733], ["Ho", 0.1552, 0.1765, 0.5467], ["Ho", 0.9694, 0.204, 0.688], ["O", 0.206, 0.1925, 0.4551], ["Ho", 0.2718, 0.083, 0.3053], ["O", 0.9113, 0.2187, 0.2703], ["Ho", 0.2341, 0.5013, 0.6159], ["O", 0.4794, 0.64, 0.6047], ["O", 0.4737, 0.0622, 0.2986], ["O", 0.802, 0.577, 0.6923], ["O", 0.7155, 0.3101, 0.604], ["O", 0.6056, 0.8369, 0.8297], ["Ho", 0.6981, 0.199, 0.2746], ["Ho", 0.4918, 0.9921, 0.5133], ["O", 0.8348, 0.7781, 0.7865], ["O", 0.596, 0.8717, 0.5351], ["Ho", 0.6499, 0.6702, 0.8484], ["Ho", 0.178, 0.4225, 0.4528], ["Ho", 0.313, 0.7908, 0.7229], ["Ho", 0.5892, 0.5516, 0.6518], ["O", 0.5649, 0.5337, 0.7807], ["O", 0.4166, 0.9459, 0.8177], ["O", 0.2029, 0.8623, 0.2742], ["O", 0.2695, 0.8706, 0.5238], ["O", 0.358, 0.7422, 0.327], ["O", 0.7244, 0.6478, 0.2464], ["O", 0.7089, 0.7386, 0.4878], ["Ho", 0.8804, 0.2602, 0.57], ["Ho", 0.7043, 0.8558, 0.7459], ["O", 0.6548, 0.2204, 0.7518], ["Ho", 0.1101, 0.6611, 0.5014], ["O", 0.0515, 0.0465, 0.7141], ["O", 0.1352, 0.6486, 0.8678], ["O", 0.2845, 0.226, 0.7734], ["O", 0.6108, 0.9998, 0.2205], ["O", 0.8585, 0.9261, 0.406], ["Ho", 0.1538, 0.7433, 0.3538], ["O", 0.9402, 0.0066, 0.5329], ["H", 0.7636, 0.6011, 0.2256], ["H", 0.3375, 0.2995, 0.2194], ["H", 0.9744, 0.2346, 0.2405], ["H", 0.6661, 0.9614, 0.2362], ["H", 0.3439, 0.4819, 0.8864], ["H", 0.8006, 0.5589, 0.9014], ["H", 0.1472, 0.3, 0.8997], ["H", 0.8425, 0.2244, 0.8945]]}, "definitions": "The barrier for holes is the channel's valence edge less the insulator's, and that for electrons is the insulator's conduction edge less the channel's. By our own rule, the glass's valence edge passes over one filled level for every 20 anions, which in oxides usually puts it 0.2 to 0.7 eV under the highest, and with nitrogen can put it further. Its conduction edge passes over up to as many empty levels that are spread over fewer than ten atoms.", "run_times": ["r²SCAN and HSE06 on the channel in our DFT code, 2 runs (3 to 12 atoms): 8 to 30 s each on 16 vCPUs (AMD EPYC, Intel Xeon).", "melt, quench and vibrations of the glass with PET-MAD, 6 runs (95 atoms): 888 to 1,069 s each on 4 vCPUs (Intel Xeon).", "r²SCAN relaxation of the glass in our DFT code, 6 runs (95 atoms): 86 to 418 s each on 16 vCPUs (AMD EPYC).", "levels of the glass in our DFT code, once with HSE06 and twice with dielectric-dependent PBE0, 6 runs (95 atoms): 182 to 625 s each on 16 vCPUs (AMD EPYC, Intel Xeon).", "melt and quench of the film with PET-MAD, 16 runs (117 atoms): 702 to 1,841 s each on 4 vCPUs (AMD EPYC, Intel Xeon).", "relaxation of the sheet on the film with PET-MAD and D3, 16 runs (153 atoms): 161 to 527 s each on 4 vCPUs (AMD EPYC, Intel Xeon).", "r²SCAN+rVV10 relaxation of the stack in our DFT code, 16 runs (153 atoms): 70 to 202 s each on 16 vCPUs (AMD EPYC, Intel Xeon)."]}